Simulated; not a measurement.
{"material": "amorphous Al₅₄B₂₅Si₁₆Sr₅ oxide", "nominal_atomic_percent": {"Al": 21.14, "B": 9.78, "O": 60.86, "Si": 6.26, "Sr": 1.96}, "how_its_cells_were_made": "The learned potential PET-MAD-S 1.6 cooled 6 melts of about 100 atoms (starting temperature 3200 to 4100 K) at 88 to 110 K/ps, with its pressure corrected to DFT's, to 45% of their starting temperature, and then to 300 K in a few ps. VASP, in r²SCAN+rVV10 without spin, then relaxed each glass's atoms and volume at 0 K. Springs kept the hot anions from pairing. So fast a quench leaves more disorder than a real glass has, and the composition may really crystallise or unmix.", "cell": "Number 1 of 6. One cell's values scatter about the glass's.", "atoms_in_the_cell": {"Al": 22, "B": 10, "O": 62, "Si": 6, "Sr": 2}, "structure": {"method": "A learned potential's quench, last relaxed in r²SCAN+rVV10 by our DFT code.", "cubic_cell_side_angstrom": 10.642, "positions_angstrom": {"Al": [[1.54, 10.58, 3.54], [8.45, 4.29, 1.91], [5.4, 3.14, 1.76], [7.64, 7.13, 3.0], [4.3, 8.79, 7.35], [3.02, 0.46, 5.81], [5.3, 2.46, 6.48], [2.2, 2.68, 7.19], [3.46, 4.47, 9.74], [7.31, 2.07, 3.92], [5.94, 4.46, 8.08], [7.03, 5.19, 10.46], [9.8, 6.73, 0.47], [9.57, 7.78, 7.94], [10.26, 3.14, 5.05], [5.42, 1.44, 9.56], [0.66, 8.99, 5.89], [4.41, 0.84, 2.87], [3.04, 6.83, 5.34], [4.65, 6.07, 2.62], [5.64, 6.0, 5.75], [1.42, 7.86, 8.83]], "B": [[8.2, 1.57, 6.09], [9.09, 8.95, 4.3], [8.75, 3.7, 8.6], [8.08, 5.01, 4.25], [8.98, 1.29, 8.58], [2.35, 5.38, 7.38], [9.35, 5.21, 6.61], [9.73, 8.84, 1.95], [7.75, 10.62, 9.77], [2.79, 2.55, 0.89]], "O": [[2.79, 9.12, 8.36], [5.15, 4.92, 9.59], [5.4, 8.4, 8.63], [10.37, 7.24, 9.49], [4.31, 4.45, 2.13], [9.15, 2.52, 9.16], [10.45, 9.34, 0.9], [7.07, 5.92, 4.69], [0.4, 8.69, 7.61], [4.15, 0.25, 9.67], [8.74, 1.2, 7.24], [5.53, 2.18, 3.36], [6.82, 1.74, 5.76], [1.36, 10.53, 5.37], [9.06, 0.17, 9.39], [4.43, 7.37, 6.31], [8.96, 1.87, 4.98], [2.01, 8.15, 10.63], [5.44, 10.31, 2.1], [2.2, 6.52, 8.04], [6.01, 1.73, 0.64], [3.59, 2.24, 6.05], [2.16, 9.72, 2.11], [2.42, 5.29, 6.03], [1.8, 7.95, 5.1], [2.27, 1.05, 7.85], [2.49, 5.58, 10.55], [8.84, 7.83, 1.62], [3.21, 0.54, 4.03], [3.58, 1.97, 1.83], [7.52, 4.22, 8.95], [9.54, 6.49, 6.76], [10.01, 9.25, 3.22], [3.35, 7.04, 1.91], [7.7, 3.74, 3.63], [2.64, 4.18, 8.11], [5.48, 4.24, 6.34], [7.42, 10.1, 0.4], [6.78, 0.51, 9.02], [6.78, 4.12, 1.2], [8.72, 5.68, 3.11], [3.44, 2.84, 10.35], [8.76, 5.34, 0.44], [1.52, 2.96, 1.16], [0.55, 1.12, 2.78], [9.6, 9.08, 5.52], [7.85, 8.53, 4.0], [0.49, 3.55, 3.58], [9.14, 4.59, 5.36], [9.54, 2.97, 1.62], [4.29, 5.97, 4.35], [7.97, 8.33, 8.14], [4.34, 10.27, 6.49], [0.88, 2.9, 6.17], [1.61, 10.64, 10.19], [9.48, 4.27, 7.63], [6.43, 6.18, 7.47], [0.61, 6.54, 1.48], [6.86, 6.88, 10.02], [5.4, 2.62, 8.23], [6.1, 6.93, 2.19], [7.72, 0.95, 2.65]], "Si": [[2.1, 6.7, 0.95], [1.39, 9.56, 0.74], [6.7, 7.45, 8.51], [2.73, 0.01, 9.0], [0.31, 2.61, 2.23], [6.75, 0.46, 1.5]], "Sr": [[5.11, 8.46, 0.47], [2.92, 3.69, 4.06]]}}, "density": {"method": "The volume that VASP's r²SCAN+rVV10 gave after the learned potential's quench.", "known_error": "It was 4% from the measured density (root mean square) in 45 oxide glasses and dense films.", "g_per_cm3": 2.81}, "thermal_conductivity": {"method": "Calculated by the harmonic theory of Allen and Feldman, in r²SCAN+rVV10 without spin, by our plane-wave PAW DFT code. That relaxed the cell's atoms again at its volume, to 0.003 eV/Å, and found its force constants by perturbation theory, at 500 eV and Γ. They were interpolated to 4×4×4 wavevectors, with the long-ranged forces of the Born charges. A mode's diffusivity sums its couplings to the others by the heat flux, and we gave that sum's delta function a Gaussian's standard deviation of 1.6 meV, which is four spacings of the lower half of the modes. The modes have Bose–Einstein statistics, and the structure is frozen at every temperature. Anharmonicity, the long free paths of sound waves, any electrons' heat and a film's interfaces are left out.", "known_error": "It usually reads low, and it failed its check on films. For about 55 bulk oxide glasses at room temperature, it gave a median 0.8 of the measured value, and 0.65 to 1.1 for eight in ten. About a quarter of those were measured as diffusivities, which we multiplied by our own heat capacities. For 19 oxide and nitride films the median was 0.8 too, but that range was 0.5 to 1.6, and it predicted the changes between one laboratory's films no better than assuming none. In–Zn and In–Ga–Zn oxides read 0.45 to 0.75, and no oxide of Hf or Zr could be checked. Other temperatures are nearly unchecked, and the cold values can be much lower still, as Si₃N₄'s was at 100 K.", "at_300_k_w_per_m_k": 0.94, "along_x_y_and_z_at_300_k_w_per_m_k": [0.954, 0.802, 1.06], "by_temperature_w_per_m_k": {"100 K": 0.423, "150 K": 0.617, "200 K": 0.759, "250 K": 0.863, "300 K": 0.94, "400 K": 1.04, "500 K": 1.1, "600 K": 1.14}}, "dielectric_response": {"method": "Perturbation theory in r²SCAN+rVV10 by our DFT code, on a shifted 2×2×2 mesh, with the ions' part from the harmonic modes at Γ. One soft mode can dominate that part in a cell.", "known_error": "These weren't themselves checked against measurements. In 356 oxide cells both constants were a median 2% above those of a method in VASP, whose static constant erred by about 25% against measured oxides. That one was 1.6 to 1.8 times too high for five of nine films with much La or Zr, and only 0.4 to 0.6 of the four highest measured constants, those of Nb₂O₅, SrTa₂O₆, LaLuO₃ and a bismuth borate.", "electronic_dielectric_constant": 2.55, "static_dielectric_constant": 6.52, "mean_born_charges_e": {"Al": 2.72, "B": 2.2, "O": -1.7, "Si": 3.09, "Sr": 2.44}}, "run_times": ["r²SCAN+rVV10 relaxation, perturbation theory with a field and Allen–Feldman sums in our DFT code (102 atoms): 382 s on 16 vCPUs (AMD EPYC)."]}